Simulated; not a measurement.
{"formula": "Cs2AuH", "space_group": "Cmcm", "property": "relaxed structure and formation energy", "method": {"name": "r²SCAN+rVV10", "program": "our DFT code"}, "notes": ["A learned potential took the relaxation's first steps, and DFT finished it. No distortion of lower symmetry was looked for, except any that an order of spins or orbitals brings, so the crystal may be unstable against one.", "The values with spin–orbit coupling rest on a further run, with no atom moved. All the others leave it out. In our tests on six compounds, our DFT code and VASP differed by 0.01 eV per atom on average in the coupling's effect on the formation energy.", "The hull is built from a list of measured and predicted phases of these elements, in the same method. Most of those were relaxed by a learned potential and then loosely by DFT, which in a few left the potential's cell as it was.", "In our tests the cohesive energies of 22 transition metals missed by 0.4 eV per atom on average, and a compound carries its elements' errors in proportion.", "The formation energy leaves out zero-point energy, which matters with so much hydrogen.", "A label such as Cs1 counts that element's sites, in the structure's order.", "The formation energy is relative to bcc Cs, fcc Au and H₂ molecules.", "Our list of phases has no other structure of this formula, so none was compared."], "caution": "Some of these results are doubtful; see the notes after them.", "values": {"formation_energy_eV_per_atom": -0.283, "energy_above_hull_meV_per_atom": 27, "cohesive_energy_eV_per_atom": 2.21, "band_gap_eV": 0.51, "gap_is_direct": true, "least_direct_gap_eV": 0.51, "density_g_per_cm3": 5.35, "volume_Å3_per_atom": 35.97, "magnetic_order": "none", "formation_energy_with_spin_orbit_eV_per_atom": -0.263, "band_gap_with_spin_orbit_eV": 0.53, "least_direct_gap_with_spin_orbit_eV": 0.53, "dimensions_of_bonding": 3, "is_polar": false, "nearest_neighbours_Å": {"Au–Au": 2.91, "Cs–H": 3.05}, "neighbours": {"Cs1": "1 H at 3.06 Å and 6 Au (4 at 3.51 and 2 at 3.60 Å)", "Cs2": "5 H (1 at 3.05 and 4 at 3.37 Å) and 1 Au at 3.90 Å [CsH₅ square pyramid]", "Au": "2 Au at 2.91 Å (109° apart) and 7 Cs (4 at 3.51, 2 at 3.60 and 1 at 3.90 Å)", "H": "6 Cs (1 at 3.05, 1 at 3.06 and 4 at 3.37 Å) [HCs₆ octahedron, uneven bonds]"}, "lowest_mixture_of_other_formulas": [{"formula": "CsH", "space_group": "Pm-3m", "share_of_atoms": 0.5, "formation_energy_eV_per_atom": -0.3, "structure_is_from": "the Materials Project"}, {"formula": "CsAu", "space_group": "Cmcm", "share_of_atoms": 0.5, "formation_energy_eV_per_atom": -0.321, "structure_is_from": "Alexandria"}], "energy_above_that_mixture_meV_per_atom": 27}, "structure": {"cell": {"a": 4.774, "b": 25.404, "c": 4.745}, "sites": [["Cs", "4c", 0, 0.0729, 0.25], ["Cs", "4c", 0, 0.3131, 0.25], ["Au", "4c", 0, 0.4668, 0.25], ["H", "4c", 0, 0.1932, 0.25]], "relaxed_in": "r²SCAN+rVV10", "before_relaxation": {"source": "a calculated one from the Alexandria database", "space_group": "Cmcm", "cell": {"a": 4.892, "b": 25.793, "c": 4.876}, "sites": [["Cs", "4c", 0, 0.0723, 0.25], ["Cs", "4c", 0, 0.3113, 0.25], ["Au", "4c", 0, 0.4651, 0.25], ["H", "4c", 0, 0.1929, 0.25]]}}, "notes_on_the_results": {"notes": ["With a gap as narrow as this crystal's, r²SCAN+rVV10 can put the wrong valley lowest, as it does in Ge.", "The CsH in the mixture lies 7 meV per atom below a measured form, which is in space group Fm-3m (COD 9008622).", "The CsAu in the mixture lies 4 meV per atom below a measured form, which is in space group Pm-3m (COD 1517937).", "The relaxed crystal is itself among the listed phases, one from Alexandria.", "No moments survive from a start with parallel spins.", "The band gap is direct, at a point near k = (0.51, 0, 0). Here k is in the reciprocal axes of the conventional cell.", "At its size, the gap in r²SCAN+rVV10 is typically 20 to 40% too narrow, by our tests, and can be under half the real one."], "on_the_method": {"known_error": "On compounds with a large volume per atom in our tests, it missed measured formation enthalpies by 0.06 eV per atom and volumes by 1.7% on average. Its competing phases and elements may have used any of our builds. Put on one zero, their energies agreed within 0.13 meV per atom in nine of ten, but about one magnetic run in fifty ended in another state."}}, "run_times": {"relaxation_and_ground_state": ["The learned potential PET-MAD, first guess at the structure, which DFT may not use (8 atoms): 12 s on 4 vCPUs (Intel Xeon).", "Our DFT code, r²SCAN+rVV10 single point, 3 runs (8 atoms): from 5 s (42 k-points) to 12 s (30 k-points, spin-polarised) on 4 vCPUs, summing to 26 s.", "Our DFT code, r²SCAN+rVV10 relaxation (8 atoms, 60 k-points, 6 steps): 11 s on 4 vCPUs (AMD EPYC).", "Our DFT code, r²SCAN+rVV10 relaxation (8 atoms, 128 k-points, 4 steps): 7 s on 16 vCPUs (AMD EPYC).", "Our DFT code, r²SCAN+rVV10 single point with band energies (8 atoms, 80 k-points, bands at 131 k-points): 8 s on 16 vCPUs (AMD EPYC).", "Our DFT code, r²SCAN+rVV10 single point with band energies (8 atoms, 80 k-points, bands at 17 k-points): 22 s on 4 vCPUs (Intel Xeon).", "Our DFT code, r²SCAN+rVV10+SOC single point with band energies (8 atoms, 42 k-points, bands at 15 k-points): 6 s on 16 vCPUs (AMD EPYC).", "Together these used 10 vCPU-minutes."]}}